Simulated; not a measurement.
{"formula": "Ni6AlGe", "space_group": "P4/mmm", "property": "optical response and colour of a metal", "method": {"name": "r²SCAN", "program": "dft", "known_error": "In our tests on 21 metals, its reflectance near 633 nm missed the measured one by 4 percentage points in the median, but by 19 to 28 in copper, TiN and AuAl₂, and in an earlier test by 38 in VN."}, "notes": ["The spectrum is that of independent particles, without local fields or spin–orbit coupling. The free electrons' damping isn't calculated, but taken as 0.1 eV. The transitions between bands are smeared by 0.1 eV, and their lifetimes, which would smooth peaks and dips, are left out.", "A reflectance is a flat surface's at normal incidence, and the colour is that of its mirror reflection in daylight. They and ε are means over polarisations. The film is free-standing and has that mean ε, and the sunlight is AM1.5G. The sphere is far smaller than the wavelength, and a value for a range is a mean over photon energy.", "These are the figures of the magnetic order that is given, and can change much with that order. The plasma energy and colour can be far off if the moments are false.", "The lowest plasmon is taken as the first energy at which ε₁ rises through zero with an ε₂ under 2, or under 5 if that zero is sharp. The strongest peak of energy loss can lie far higher. Over 8 eV ε₁ often grazes zero, so the plasmon can be many eV wide, and another zero could have counted. Its energy hasn't been tested against measurement."], "caution": "The crystal's structure or ground state is in some doubt; see the notes after the results.", "values": {"unscreened_plasma_energy_of_free_electrons_eV": 2.95, "polarisation_of_plasmon_and_onset": "none, as they are those of the mean ε", "lowest_plasmon_eV": 19.16, "interband_onset_eV": null, "reflectance_percent": {"450 nm": 61, "550 nm": 67, "633 nm": 69, "650 nm": 69}, "permittivity_at_633_nm": {"ε1": -13, "ε2": 27}, "interband_ε2": {"0.5 eV": 35, "0.75 eV": 57, "1 eV": 75, "1.25 eV": 67, "1.5 eV": 49, "2 eV": 26, "3 eV": 8.6, "5 eV": 7.9}, "plasmonic_quality_−ε1/ε2_at_633_nm": 0.49, "colour_CIELAB": {"L*": 86, "a*": -2, "b*": 5, "C*": 6}, "sunlight_absorbed_by_an_opaque_piece_percent": 33, "daylight_through_a_10_nm_film_percent": 19, "width_of_hyperbolic_range_eV": 0.0, "absorption_of_a_small_sphere_in_water_um2_per_um3": {"400 to 700 nm": 17, "700 to 1350 nm": 2.6}, "mean_interband_ε2_from_800_to_2500_nm": 60}, "structure": {"cell": {"a": 4.991, "c": 3.529}, "sites": [["Ni", "2e", 0, 0.5, 0.5], ["Ni", "4j", 0.2496, 0.2496, 0], ["Al", "1b", 0, 0, 0.5], ["Ge", "1d", 0.5, 0.5, 0.5]], "relaxed_in": "r²SCAN", "starting_structure": "a calculated one from the Alexandria database"}, "ground_state": {"method": "r²SCAN", "program": "dft", "energy_above_hull_meV_per_atom": 2, "magnetic_order": "ferromagnetic"}, "notes_on_the_results": {"notes": ["The free electrons' plasma energy is 2.95 eV (3.0 across c and 2.9 along c). The mean ε₁ first rises through zero at 0.33 eV, but with an ε₂ of 43 that is too damped to count as a plasmon. The lowest zero that is sharp, or has little loss, is the plasmon at 19.16 eV.", "Up to 8 eV, the mean ε₂ of the transitions between bands has local peaks of 75 at 1.0 eV and 8.6 at 4.4 eV. It is already over 1 at 0.3 eV, the lowest energy that is looked at, so no onset is given. A clear window, in which it stays under 1 just above the plasmon, is looked for only where the plasmon lies under 5 eV.", "Between 0.5 and 5 eV, a small sphere of it in water absorbs with its most prominent peak at 3.68 eV, where its cross-section for each volume is 50 μm² per μm³ and ε is −1.2 + 7.1i for the polarisation that absorbs most. The sphere's plasmon needs ε₁ near −3.5 and a small ε₂.", "From 5.44 eV to 5.86 eV, ε₁ is negative for one polarisation and positive for another. But to count as hyperbolic it has to be larger in size than ε₂ in both, and no such range is 0.05 eV wide. Within that stretch it comes nearest at 5.50 eV, where ε is 0.31 + 7.4i across c and −0.29 + 8.0i along c.", "The remaining notes are on the crystal's structure and ground state.", "DFT often gives a metal weak moments that the real one lacks, so this one's may not be real."]}, "run_times": {"this_property": ["r²SCAN single point with independent-particle optics (8 atoms, 980 k-points, 490-point k-mesh for the optics, 125 bands, k·p interpolation between the k-points, spin-polarised): 1.9 min on 4 vCPUs (AMD EPYC)."]}}